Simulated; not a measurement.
{"formula": "Cd4Te2SeS", "space_group": "I-42m", "property": "refractive index and optical absorption", "method": {"name": "r²SCAN+rVV10 by independent particles, moved to HSE06's gap, without excitons, local fields, phonons or spin–orbit coupling", "program": "dft", "known_error": "In our tests on 54 crystals with direct gaps over 1.2 eV, it missed the refractive index measured below the gap by 3% on average, while Abbe numbers were about a quarter too high, and absorption near the edge was often only half the measured."}, "notes": ["If p, d or f levels of Te form a band edge, spin–orbit coupling mixes them, which can shrink the spread between polarisations.", "The onsets share the error of HSE06's gap. In our tests on 150 semiconductors to which it gave 1 to 4 eV, HSE06 missed the measured gap by 0.3 eV on average, and was up to about 1 eV too narrow in ionic ones.", "The remaining notes are on the crystal's structure and ground state.", "Without spin–orbit coupling, a narrow gap in r²SCAN+rVV10 of a compound of Sb, Te, Hg or Tl can be too wide as well as too narrow.", "With spin–orbit coupling a gap in r²SCAN+rVV10 is usually too narrow, so it needn't be nearer the real one than the gap without."], "caution": "Some of these results are doubtful; see the notes after them.", "values": {"refractive_index_at_long_wavelengths": 2.57, "electronic_permittivity": 6.6, "refractive_index_at_589_nm": 2.76, "refractive_index_at_589_nm_by_polarisation": {"across c": 2.74, "along c": 2.8}, "birefringence_at_long_wavelengths": 0.01, "birefringence_at_589_nm": 0.059, "abbe_number": null, "onset_of_direct_absorption_at_1_per_μm_eV": 1.43, "onset_above_band_gap_eV": 0.05, "onset_of_direct_absorption_at_10_per_μm_eV": 2.99, "direct_absorption_at_589_nm_per_μm": 5.3, "efficiency_of_an_ideal_solar_cell_0.5_μm_thick_by_direct_absorption_percent": 31.0}, "structure": {"cell": {"a": 6.262, "c": 12.425}, "sites": [["Cd", "8i", 0.2426, 0.2426, 0.3871], ["Te", "4d", 0, 0.5, 0.25], ["Se", "2a", 0, 0, 0], ["S", "2b", 0, 0, 0.5]], "relaxed_in": "r²SCAN+rVV10", "starting_structure": "a calculated one from the Alexandria database"}, "ground_state": {"method": "r²SCAN+rVV10", "program": "dft", "energy_above_hull_meV_per_atom": 26, "magnetic_order": "none"}, "notes_on_the_results": {"notes": ["Every transition is moved up by 0.45 eV, which makes the least direct gap 1.38 eV, as in HSE06. That is also its band gap.", "The transition across r²SCAN+rVV10's least direct gap, at Γ, is allowed: its Kane energy 2|p|²/m is 5.2 eV, as a mean over polarisations (7.9 across c and 0.00 along c). That is summed over the 2 transitions within about 0.03 eV of the lowest. Another strong transition lies only 0.13 eV higher, and isn't counted.", "Some polarisation reaches 1 per μm at 1.40 eV, and at 1.53 eV all of them do, a spread of 0.12 eV. By axis, it is first reached at 1.40 eV across c and 1.53 eV along c.", "Up to 8 eV, the mean ε₂, smoothed, has peaks of 11 at 5.6 eV and 7.9 at 7.1 eV.", "Light of 589 nm lies above the direct gap, so the index there is the real part of a complex one, which we haven't tested and which can change fast with the wavelength. The mean index rises by 0.0251 from 656 to 486 nm, for an Abbe number of 70.1, which doesn't count, since the crystal absorbs at or near those wavelengths.", "Sunlight (AM1.5G) offers 33.7 mA/cm² above the band gap of 1.38 eV, of which a film 500 nm thick on a mirror, with no reflection at its front, absorbs 31.2. With only the radiative loss of a perfect absorber with that gap, a film's efficiency would be 31.0%.", "Spin–orbit coupling, which is left out, narrows the least direct gap by 0.24 eV, and may move the onsets by as much. The absorption at 589 nm could then be much stronger."]}, "run_times": {"this_property": ["HSE06 single point with band energies (8 atoms, 75 k-points, bands at 1 k-point): 34 s on 16 vCPUs (AMD EPYC).", "r²SCAN+rVV10 single point with independent-particle optics, 2 runs (8 atoms, 147 k-points): 45 s (1 k-point for the optics, 14 empty bands) and 2.4 min (44 empty bands) on 4 vCPUs (AMD EPYC).", "Together these used 22 vCPU-minutes."]}}